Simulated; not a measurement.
{"material": "P6₃/mmc Ti₂AlC(0001) on Fd-3m Pd₁₃Te₃(111)", "family": "joints between two conductors", "design": {"substrate": "Pd13Te3", "film": "Ti2AlC", "fit": 1}, "method": "One abrupt interface between two stoichiometric slabs in vacuum, at 0 K, with the film strained to the substrate. Indices are on the axes of each space group's standard setting. Each crystal was relaxed beforehand in r²SCAN+rVV10 in VASP. The learned potential PET-MAD ranked its faces and endings, and with D3 chose the arrangement, and but for magnetic metals and some other magnets set the film's thinning and inner displacements and each slab's far face, which DFT holds as they are. r²SCAN+rVV10 in our DFT code (PAW, 480 eV, dipole correction) relaxed up to 6 Å on each side of the interface, and the same atoms of each slab alone, for up to three pairs of endings. The values are those of the pair with the highest work of separation less the cost of its two cuts, which is the potential's less what the bare slabs gain in DFT.", "check_against_measurements": {"summary": "The works were compared with published values for 30 pairs. The 6 pairs of solid elements, whose values rest on estimated surface energies, were 0.27 J/m² off (root mean square), but the 24 of a metal on a carbide, nitride or boride, mostly measured as liquid drops and then raised by 28% (the median by which the solid metals' calculated surface energies exceed their liquids' measured surface tensions), were 1.3 J/m² too high on average, and their differences hardly beat predicting none (1.15 against 1.26 J/m²). The work functions of 41 faces, nearly all of elements, were 0.31 eV off, and 0.11 eV too low on average. Works between other compounds, and the distance, are unchecked. About a fifth of the library was added after this comparison: most of its magnets, ordered alloys and semimetals, every crystal of over 24 atoms, and those with Pr, Nd or a noble gas.", "properties": {"work of separation": {"bar": "missed, with an error in a change of 1.18 J/m², against a bar of 0.45 and 1.44 for predicting no change", "least_change_taken_as_resolved": "1.45 J/m²"}, "contact potential": {"bar": "missed, with an error in a change of 0.41 eV, against a bar of 0.30 and 0.82 for predicting no change", "least_change_taken_as_resolved": "0.45 eV"}}}, "warnings": ["Only those faces of Pd₁₃Te₃ that have small cells were tried, so it may have one of lower energy.", "Nothing tests how far the two crystals would react in time, or whether this interface could be grown. Other faces, endings or oxygen contents can give very different values."], "caution": "Some of these results are doubtful; see the notes after them.", "substrate": {"formula": "Pd13Te3", "space_group": "Fd-3m", "lattice_lengths_A": [12.745, 12.745, 12.745], "face": "(111)", "cells_in_the_ending": 1, "outer_planes_before_relaxing": "Pd, Pd₄ at 1.0 Å, Pd₃Te at 1.8 Å, Pd₃Te at 2.8 Å (the cut goes through a plane of Pd₄, and leaves it partly filled, with Pd)", "on_the_relaxed_bare_face": "each element's outermost atom lies at a depth of 0.0 Å for Pd and 1.3 Å for Te", "bare_work_function_eV": 4.69}, "film": {"formula": "Ti2AlC", "space_group": "P6_3/mmc", "lattice_lengths_A": [3.052, 3.052, 13.682], "face": "(0001)", "cells_in_the_ending": 1, "outer_planes_before_relaxing": "Ti, C at 1.1 Å, Ti at 2.3 Å", "on_the_relaxed_bare_face": "each element's outermost atom lies at a depth of 0.0 Å for Ti, 1.1 Å for C and 4.6 Å for Al", "note": "The lattice lengths are the unstrained crystal's, and the bare levels the strained film's.", "bare_work_function_eV": 4.8}, "fit": "9 cells of Ti₂AlC(0001) on 1 of Pd₁₃Te₃(111), with [2-1-10] along [10-1], in 70.3 Å² and 136 atoms; the film is strained by −1.6% and −1.6% in the plane and +0.9% along its normal", "values": {"work_of_separation_J_per_m2": 4.65, "shortest_distance_across_A": 2.61, "contact_potential_eV": 0.11}, "standard_errors": {"work_of_separation_J_per_m2": 0.2, "contact_potential_eV": 0.01, "shortest_distance_across_A": 0.14}, "definitions": {"work_of_separation_J_per_m2": "The energy to part the interface into two relaxed slabs, with the film still strained.", "shortest_distance_across_A": "The shortest distance between an atom of the substrate and one of the film.", "contact_potential_eV": "The film's work function less the substrate's, on the bare faces that join.", "standard_errors": "Rough allowances for tied endings, a field in a slab, charge in r²SCAN's bands or a semimetal's gap on the k-mesh. They aren't statistical, and leave out the method's own error."}, "search": ["the learned potential PET-MAD, with D3's dispersion, relaxed 96 placings of 6 pairs of endings, and has a work of separation of 4.76 J/m² for this one", "Pd₁₃Te₃ ends, before relaxing and in one cell of its face, in Pd, Pd₄ at 1.0 Å, Pd₃Te at 1.8 Å, Pd₃Te at 2.8 Å (the cut goes through a plane of Pd₄, and leaves it partly filled, with Pd)", "Ti₂AlC ends, before relaxing and in one cell of its face, in Ti, C at 1.1 Å, Ti at 2.3 Å"], "other_endings": ["in the same DFT with Pd₁₃Te₃ ending in Pd₄, Pd₃Te at 0.8 Å, Pd₃Te at 1.8 Å, Pd₃Te at 2.8 Å, which ranks 0.36 J/m² behind: contact potential +0.14 eV and work of separation 4.25 J/m², with a bare work function of 4.66 eV for Pd₁₃Te₃ and Ti–Pd nearest across (its joined cell's furthest atom, of Pd, moved 0.60 Å)", "in the same DFT with Pd₁₃Te₃ ending in Pd₄, PdTe₃ at 0.9 Å, Pd₄ at 1.8 Å, Pd₄ at 2.9 Å, which ranks 0.82 J/m² behind: contact potential +0.20 eV and work of separation 3.78 J/m², with a bare work function of 4.60 eV for Pd₁₃Te₃ and Ti–Pd nearest across (its joined cell's furthest atom, of Pd, moved 0.74 Å)", "another pair of endings ties with the first, in this ranking or in the potential's alone, so its values could have come first"], "bonding": "shortest distance across 2.61 Å (Ti–Pd, the film's atom first); contacts within 1.17 times their covalent radii and 0.7 Å of both atoms' shortest: Ti–Pd 34.1 per nm² at 2.61–2.90 Å, Ti–Te 4.3 per nm² at 2.90–3.07 Å", "structure": {"cell_A": [[9.012, 0.0, 0.0], [-4.506, 7.804, 0.0], [0.0, 0.0, 40.32]], "symbols": "Pd Pd Pd Pd Te Te Te Pd Pd Pd Pd Pd Pd Pd Pd Pd Pd Pd Te Pd Pd Pd Te Te Pd Pd Pd Pd Pd Pd Pd Pd Pd Pd Pd Pd Te Te Te Pd Pd Pd Pd Pd Pd Pd Pd Pd Pd Pd Te Pd Pd Pd Te Te Pd Pd Pd Pd Pd Pd Pd Pd Al Ti C Ti Al Ti C Ti Al Ti C Ti Al Ti C Ti Al Ti C Ti Al Ti C Ti Al Ti C Ti Al Ti C Ti Al Ti C Ti Al Ti C Ti Al Ti C Ti Al Ti C Ti Al Ti C Ti Al Ti C Ti Al Ti C Ti Al Ti C Ti Al Ti C Ti Al Ti C Ti", "substrate_atoms": 64, "positions_from_the_learned_potential_A": [[-2.19, 6.48, 6.71], [0.0, 2.68, 6.71], [2.2, 6.48, 6.71], [0.0, 0.01, 7.48], [2.29, 3.89, 7.31], [6.73, 3.89, 7.31], [4.51, 0.04, 7.31], [6.69, 1.35, 8.08], [4.51, 5.13, 8.08], [2.33, 1.35, 8.08], [0.0, 5.21, 8.2], [-2.43, 6.61, 9.31], [2.43, 6.61, 9.31], [0.0, 2.4, 9.31], [4.51, 2.6, 9.29], [-0.0, 7.7, 9.94], [2.16, 3.96, 9.94], [-2.15, 3.96, 9.94], [0.0, 0.0, 10.1], [6.75, 1.31, 10.97], [2.27, 1.31, 10.97], [4.51, 5.19, 10.98], [0.0, 5.2, 10.98], [4.51, 2.6, 11.9], [0.0, 2.73, 11.99], [-2.14, 6.44, 11.99], [2.14, 6.44, 11.99], [0.0, 0.0, 12.59], [2.44, 3.79, 12.74], [6.57, 3.79, 12.74], [4.51, 0.22, 12.74], [-0.0, 5.2, 13.74], [6.87, 1.23, 13.83], [4.51, 5.34, 13.83], [2.14, 1.23, 13.83], [4.51, 2.6, 14.66], [-2.25, 6.5, 14.66], [2.25, 6.5, 14.66], [-0.0, 2.6, 14.66], [2.13, 4.0, 15.56], [0.03, 7.64, 15.56], [-2.11, 3.99, 15.59], [4.5, 7.8, 15.27], [6.62, 1.4, 16.68], [2.41, 1.38, 16.51], [4.52, 5.04, 16.69], [0.03, 5.2, 16.98], [0.01, 2.56, 17.34], [-2.25, 6.51, 17.34], [2.31, 6.55, 17.31], [4.47, 2.58, 17.37], [2.33, 3.92, 18.51], [6.58, 3.79, 18.57], [4.53, 0.06, 18.54], [0.05, 0.0, 17.82], [-0.29, 5.08, 19.56], [4.52, 5.05, 19.98], [6.58, 1.38, 20.0], [2.03, 1.23, 19.2], [4.16, 2.43, 20.1], [-2.24, 6.61, 20.09], [1.92, 6.28, 19.94], [0.01, 2.62, 20.08], [4.23, 7.68, 20.29], [0.93, 7.52, 33.61], [-0.58, 6.66, 31.36], [3.93, 0.59, 30.19], [0.92, 7.52, 29.03], [-0.58, 6.66, 26.77], [0.9, 7.52, 24.51], [3.9, 0.58, 23.29], [-0.56, 6.65, 22.14], [3.93, 7.52, 33.61], [2.43, 6.66, 31.36], [6.93, 0.59, 30.19], [3.93, 7.52, 29.03], [2.43, 6.66, 26.77], [3.94, 7.53, 24.57], [6.92, 0.6, 23.42], [2.48, 6.69, 22.27], [-2.07, 7.52, 33.61], [-3.58, 6.66, 31.36], [0.93, 0.59, 30.19], [-2.08, 7.52, 29.03], [-3.58, 6.66, 26.77], [-2.07, 7.52, 24.49], [0.93, 0.59, 23.36], [-3.6, 6.63, 22.27], [2.43, 4.92, 33.61], [0.93, 4.06, 31.36], [0.93, 5.79, 30.19], [2.43, 4.92, 29.03], [0.92, 4.06, 26.77], [2.41, 4.89, 24.51], [0.93, 5.79, 23.33], [0.93, 4.08, 22.14], [5.43, 4.92, 33.61], [3.93, 4.06, 31.36], [3.93, 5.79, 30.19], [5.43, 4.92, 29.03], [3.93, 4.06, 26.77], [5.46, 4.9, 24.51], [3.93, 5.77, 23.41], [3.93, 4.05, 22.19], [-0.57, 4.92, 33.61], [-2.08, 4.06, 31.36], [-2.08, 5.79, 30.19], [-0.58, 4.92, 29.03], [-2.08, 4.06, 26.77], [-0.57, 4.92, 24.49], [-2.05, 5.77, 23.33], [-2.06, 4.07, 22.07], [3.93, 2.32, 33.61], [2.43, 1.45, 31.36], [2.43, 3.19, 30.19], [3.93, 2.32, 29.03], [2.43, 1.45, 26.77], [3.91, 2.31, 24.48], [2.41, 3.17, 23.28], [2.4, 1.43, 22.08], [6.94, 2.32, 33.61], [5.43, 1.45, 31.36], [5.43, 3.19, 30.19], [6.93, 2.32, 29.03], [5.43, 1.45, 26.77], [6.93, 2.36, 24.51], [5.44, 3.2, 23.31], [5.43, 1.46, 22.2], [0.93, 2.32, 33.61], [-0.58, 1.45, 31.36], [-0.58, 3.19, 30.19], [0.92, 2.32, 29.03], [-0.58, 1.45, 26.77], [0.93, 2.33, 24.49], [-0.58, 3.22, 23.32], [-0.61, 1.45, 22.27]], "relaxed_positions_A": [[-2.19, 6.48, 6.71], [0.0, 2.68, 6.71], [2.2, 6.48, 6.71], [0.0, 0.01, 7.48], [2.29, 3.89, 7.31], [6.73, 3.89, 7.31], [4.51, 0.04, 7.31], [6.69, 1.35, 8.08], [4.51, 5.13, 8.08], [2.33, 1.35, 8.08], [0.0, 5.21, 8.2], [-2.43, 6.61, 9.31], [2.43, 6.61, 9.31], [0.0, 2.4, 9.31], [4.51, 2.6, 9.29], [-0.0, 7.7, 9.94], [2.16, 3.96, 9.94], [-2.15, 3.96, 9.94], [0.0, 0.0, 10.1], [6.75, 1.31, 10.97], [2.27, 1.31, 10.97], [4.51, 5.19, 10.98], [0.0, 5.2, 10.98], [4.51, 2.6, 11.9], [0.0, 2.73, 11.99], [-2.14, 6.44, 11.99], [2.14, 6.44, 11.99], [0.0, 0.0, 12.59], [2.44, 3.79, 12.74], [6.57, 3.79, 12.74], [4.51, 0.22, 12.74], [0.0, 5.2, 13.74], [6.87, 1.23, 13.83], [4.51, 5.34, 13.83], [2.14, 1.23, 13.83], [4.51, 2.6, 14.66], [-2.25, 6.5, 14.66], [2.25, 6.5, 14.66], [0.0, 2.6, 14.66], [2.13, 4.02, 15.42], [0.03, 7.64, 15.4], [-2.05, 4.04, 15.56], [4.48, 7.79, 15.44], [6.72, 1.32, 16.6], [2.46, 1.45, 16.53], [4.51, 5.18, 16.64], [0.34, 5.43, 17.22], [-0.03, 2.76, 17.3], [-2.18, 6.49, 17.29], [2.65, 6.75, 17.89], [4.74, 2.74, 17.33], [2.47, 3.75, 18.06], [6.8, 4.0, 18.37], [4.46, 0.27, 18.03], [0.5, 0.35, 18.06], [-0.33, 5.0, 19.87], [5.13, 5.06, 20.14], [5.52, -0.31, 20.29], [0.93, 2.34, 20.1], [3.97, 2.3, 20.16], [-2.08, 7.56, 20.11], [2.4, 5.08, 20.27], [-2.09, 2.05, 20.17], [3.88, 7.51, 20.29], [0.94, 7.55, 33.72], [-0.56, 6.68, 31.47], [3.94, 0.61, 30.3], [0.94, 7.55, 29.14], [-0.56, 6.68, 26.88], [0.93, 7.55, 24.62], [3.94, 0.61, 23.44], [-0.56, 6.72, 22.27], [3.95, 7.55, 33.72], [2.44, 6.68, 31.47], [6.95, 0.61, 30.3], [3.94, 7.55, 29.14], [2.44, 6.68, 26.88], [3.96, 7.55, 24.63], [6.95, 0.62, 23.48], [2.44, 6.68, 22.34], [-2.06, 7.55, 33.72], [-3.57, 6.68, 31.47], [0.94, 0.61, 30.3], [-2.07, 7.55, 29.14], [-3.57, 6.68, 26.88], [-2.07, 7.54, 24.59], [0.95, 0.61, 23.43], [-3.58, 6.68, 22.26], [2.44, 4.94, 33.72], [0.94, 4.08, 31.47], [0.94, 5.81, 30.3], [2.44, 4.95, 29.14], [0.94, 4.08, 26.88], [2.44, 4.94, 24.62], [0.93, 5.81, 23.45], [0.98, 4.06, 22.29], [5.45, 4.94, 33.72], [3.94, 4.08, 31.47], [3.94, 5.81, 30.3], [5.44, 4.95, 29.14], [3.94, 4.08, 26.88], [5.46, 4.94, 24.59], [3.95, 5.81, 23.47], [3.94, 4.08, 22.25], [-0.56, 4.94, 33.72], [-2.07, 4.08, 31.47], [-2.07, 5.81, 30.3], [-0.56, 4.95, 29.14], [-2.07, 4.08, 26.88], [-0.58, 4.94, 24.58], [-2.06, 5.8, 23.38], [-2.1, 4.06, 22.19], [3.95, 2.34, 33.72], [2.44, 1.48, 31.47], [2.44, 3.21, 30.3], [3.94, 2.35, 29.14], [2.44, 1.48, 26.88], [3.95, 2.34, 24.6], [2.45, 3.2, 23.44], [2.44, 1.48, 22.23], [6.95, 2.34, 33.72], [5.44, 1.48, 31.47], [5.44, 3.21, 30.3], [6.95, 2.35, 29.14], [5.44, 1.48, 26.88], [6.95, 2.36, 24.6], [5.45, 3.21, 23.41], [5.45, 1.47, 22.27], [0.94, 2.34, 33.72], [-0.56, 1.48, 31.47], [-0.56, 3.21, 30.3], [0.94, 2.35, 29.14], [-0.56, 1.48, 26.88], [0.93, 2.34, 24.6], [-0.57, 3.21, 23.39], [-0.57, 1.47, 22.26]], "largest_force_eV_per_A": 0.064}, "notes_on_the_results": {"warnings": ["The joined cell has rearranged, moving an atom of Pd in Pd₁₃Te₃ by 2.3 Å, and another search could end elsewhere."]}, "run_times": ["structure search with the learned potential PET-MAD and D3 (136 atoms): 575 s on 16 vCPUs (AMD EPYC).", "r²SCAN+rVV10 relaxation of a slab in our DFT code, 7 runs (64 to 136 atoms): 54 to 859 s each on 16 vCPUs (AMD EPYC, Intel Xeon).", "r²SCAN+rVV10 single point of a slab in our DFT code, 7 runs (64 to 136 atoms): 60 to 408 s each on 16 vCPUs (AMD EPYC, Intel Xeon)."]}